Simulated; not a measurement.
{"formula": "Ba2Pt4InSn", "space_group": "P-3m1", "property": "plasma frequency and Fermi velocity", "method": {"name": "r²SCAN", "program": "The DFT code and BoltzTraP2 26.3.1", "known_error": "In our tests on 28 metals, its plasma frequencies missed the measured ones by 13% in the median and were mostly too high, most of all in the magnets Fe and FeSn, at 1.7 and 2.6 times the measured."}, "notes": ["BoltzTraP2 interpolated the bands from 2114 irreducible k-points. The sums over the Fermi surface are at 300 K, without spin–orbit coupling. The plasma frequency is Drude's, unscreened. All electrons are taken to have one mean free path λ, which isn't calculated. Correlations that make electrons heavier are left out."], "values": {"plasma_frequency_eV": 4.78, "rms_fermi_velocity_1e5_m_per_s": 7.61, "resistivity_times_mean_free_path_1e-16_ohm_m2": 17.5, "lowest_plasma_frequency_eV": 1.09, "highest_plasma_frequency_eV": 5.81, "resistivity_times_mean_free_path_along_best_axis_1e-16_ohm_m2": 12.0, "resistivity_times_mean_free_path_along_worst_axis_1e-16_ohm_m2": 196}, "structure": {"cell": {"a": 4.636, "c": 11.149}, "sites": [["Ba", "2d", "1/3", "2/3", 0.2518], ["Pt", "2d", "1/3", "2/3", 0.5453], ["Pt", "2d", "1/3", "2/3", 0.9606], ["In", "1a", 0, 0, 0], ["Sn", "1b", 0, 0, 0.5]], "relaxed_in": "r²SCAN", "starting_structure": "a calculated one from the Open Quantum Materials Database"}, "ground_state": {"method": "r²SCAN", "program": "dft", "energy_above_hull_meV_per_atom": 60, "magnetic_order": "none"}, "notes_on_the_results": {"notes": ["The plasma frequency is 5.81 eV in the ab plane and 1.09 along c, with a root mean square of 4.78. On their own k-mesh, these sums have 0.39 states per eV and atom at the Fermi level.", "The resistivity times λ is 12.0 × 10⁻¹⁶ Ω m² in the ab plane and 196 along c, with a harmonic mean of 17.5."]}, "run_times": {"this_property": ["r²SCAN single point with band energies (8 atoms, 243 k-points, bands at 54 k-points): 16 s on 4 vCPUs (AMD EPYC).", "r²SCAN single point with band energies, 9 runs (8 atoms, 243 k-points): from 11 s (bands at 119 k-points) to 28 s (bands at 1,057 k-points) on 16 vCPUs (AMD EPYC), summing to 2.5 min.", "BoltzTraP2, band interpolation and Boltzmann transport, 5 runs (8 atoms, 5 bands): from 6 s (54 irreducible k-points) to 35 s (2,114 irreducible k-points) on 4 vCPUs (Intel Xeon), summing to 71 s.", "Together these used 46 vCPU-minutes."]}}